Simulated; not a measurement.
{"formula": "Y5Co2Ir", "space_group": "I4/mcm", "property": "Bader charges", "method": {"name": "r²SCAN, with Bader's analysis of the density", "program": "our DFT code", "known_error": "In our tests on over 100 crystals, our DFT code's and VASP's mean charges of an element differed by 0.01 e in the median, and by about 0.3 e at most, in perchlorates, where our DFT code's match a calculation with all the electrons."}, "notes": ["Sites are numbered by element in the order of the structure's list, and are given only where an element's atoms differ by 0.05 e or more.", "A Bader charge is not an oxidation state: in a salt it's usually smaller, and in an alloy it also counts how the atoms share the space.", "Our own script averages the atoms' charges, and gives any maximum of the density on a bond between two like atoms of a non-metal or metalloid to those atoms.", "Electrons between the atoms, as in an electride, count as an atom's unless the density has a maximum there.", "The values leave out spin–orbit coupling.", "The remaining notes are on the crystal's structure and ground state.", "r²SCAN puts the magnetic metals Cr, Fe and Co too low in energy beside many of their compounds, so one that has been made can seem unstable, most of all where that element is among its competing phases.", "r²SCAN can give a metal moments that are too large, or that the real one lacks, and can choose the wrong order."], "caution": "The crystal's structure or ground state is in some doubt; see the notes after the results.", "structure": {"cell": {"a": 7.059, "c": 14.693}, "sites": [["Y", "4c", 0, 0, 0], ["Y", "16l", 0.1785, 0.6785, 0.1446], ["Co", "8h", 0.3919, 0.8919, 0], ["Ir", "4a", 0, 0, 0.25]], "relaxed_in": "r²SCAN", "starting_structure": "a calculated one from the Alexandria database"}, "values": {"mean_charges_e": {"Y": 1.37, "Co": -1.84, "Ir": -3.18}, "charges_of_unlike_sites_e": {"Y1": 1.26, "Y2": 1.4}, "mean_basin_volumes_Å3": {"Y": 18.1, "Co": 25.5, "Ir": 41.5}}, "ground_state": {"method": "r²SCAN", "program": "our DFT code", "energy_above_hull_meV_per_atom": 49, "magnetic_order": "antiferromagnetic"}, "notes_on_the_results": {"notes": ["The remaining notes are on the crystal's structure and ground state.", "In its magnetic order, a distortion strains the crystal by up to 0.6%, which is averaged out in the structure that is given."]}, "run_times": {"this_property": ["Our DFT code, r²SCAN single point with Bader charges (32 atoms, 128 k-points, spin-polarised): 5.6 min on 16 vCPUs (AMD EPYC)."]}}